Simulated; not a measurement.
{"molecule": "TeOF3", "what": "The cross section and rate for the ionisation of trifluorooxotellurium by electrons, with its polarisability, in the gas", "formula": "F3OTe", "about": "Each species is calculated as one molecule in vacuum, in its lowest form found. Molecules are chosen to fill series, and some have never been made.", "series": ["The ions of MOF3, in the gas", "The ions of TeOFₙ, in the gas"], "method": {"structure": "The lowest form found of the neutral, a doublet, from starts that the learned potential OrbMol-v2 proposed. It was relaxed in ωB97X-D3(BJ), in PySCF.", "cross_section": "The binary-encounter-Bethe (BEB) model of Kim and Rudd (Phys. Rev. A 50, 3954), a formula with no fitted constant, on the binding and kinetic energies of Hartree–Fock orbitals from PySCF 2.15.1. Those are in def2-TZVP. The level with the largest share (90%) of the orbital that ωB97X-D3(BJ)'s ion lacks is moved to ωB97M-V's vertical ionisation energy, as is any that lies above that, and the others keep Hartree–Fock's energies, which are often too deep. The rates depend strongly on those levels, so they're rougher than the peak. It's the total over all the ions that a collision gives, but leaves out excitation followed by autoionisation. Orbitals of like energies are listed together. Atoms beyond Ne have that basis uncontracted, and SBKJC core potentials, after Huo and Kim (Chem. Phys. Lett. 319, 576). Ionisation from those cores is left out.", "on_G₀W₀'s_levels": "The same sum, on ωB97X-D3(BJ)'s orbitals in that basis, with their binding energies from PySCF's G₀W₀ (density-fitted, by analytic continuation), and with no level moved. Each estimates a band of the photoelectron spectrum, without spin–orbit coupling, though beyond about 20 eV a real band often breaks up into satellites. Levels that DFT puts deeper than 40 eV only keep DFT's energies, and are marked so. A level's make-up is Löwdin's, in the free atoms' orbitals. Each spin has levels of its own, which only roughly stand for the ion's multiplets.", "dipole_and_polarisability": "ωB97M-V without its VV10 term, in PySCF, with all electrons in x2c-TZVPPall and diffuse functions. The polarisability is the electronic part alone, from the dipole in small static fields."}, "checks_against_measurements": ["On 13 measured peak cross sections of main-group molecules (etchants, CO2 and halides of Si, Ga, Ge and Sn), BEB on Hartree–Fock's levels is off by a mean of 1.54 Å² (20.6%), and it misses the limits that were set beforehand (20% in values, 50% in their differences, and 85% of those with the right sign). Its mean signed error is -9.8%, and its largest is 3.71 Å². Its differences between related molecules are 38% off, and 10 of the 11 that are clearly not zero have the right sign. On those 13, BEB on G₀W₀'s levels is off by 22.7%, and misses the limits too. On 7 more (alcohols, oxides of nitrogen and C2H2), which are too few to judge, the two are off by 12.5% and 20.6%, or 16.1% and 19.5% with a rough value for SiMe4.", "The rates, and the cross sections away from the peak, aren't checked.", "On 240 measured photoelectron bands up to 20 eV, of 50 small closed-shell molecules with no metal (matched in order), G₀W₀ is off by a mean of 0.24 eV (1.6%) and at most 1.0 eV, which passes the limit of 3% that was set beforehand. On 58 measured first bands of closed shells, many with heavy atoms, G₀W₀ is off by a mean of 0.15 eV (1.3%) and at most 0.5 eV, which passes the limit of 3% that was set beforehand. Radicals' aren't checked.", "On 16 measured polarisabilities (of hydrides, halides, three metallocenes and OsO4), ωB97M-V is off by a mean of 0.31 Å³ (3.6%), which passes the limit of 6% that was set beforehand, as do its trends. It had no case like this one, so this counts as unchecked."], "vertical_ionisation_energy_eV": {"ωB97M-V": 12.55, "PBE0-D3(BJ)": 12.38, "r²SCAN-D4": 12.11, "B2GP-PLYP-D3(BJ)": 12.59, "CCSD(T)": 12.63}, "Hartree–Fock_orbitals_[binding_eV,kinetic_eV,electrons]": [[13.5, 49.3, 1, "moved to the ionisation energy"], [13.7, 50.8, 1], [15.3, 63.0, 1], [15.8, 71.6, 1], [16.7, 72.5, 2], [17.2, 86.5, 3], [17.6, 82.5, 3], [18.0, 79.7, 2], [18.8, 79.2, 2], [19.5, 71.0, 4], [20.0, 69.5, 2], [20.6, 67.2, 1], [24.8, 48.2, 2], [34.2, 71.7, 1], [38.6, 81.3, 1], [42.8, 103.1, 4], [44.3, 98.6, 2], [562.4, 794.7, 2], [715.7, 1013.4, 6]], "BEB_cross_section_Å²": {"15 eV": 0.104, "20 eV": 0.791, "30 eV": 3.04, "50 eV": 5.56, "70 eV": 6.65, "100 eV": 7.14, "200 eV": 6.52, "500 eV": 4.28, "1000 eV": 2.72}, "its_peak": {"eV": 111, "Å²": 7.17}, "BEB_rate_coefficient_for_Maxwellian_electrons_m³_per_s": {"kT = 2 eV": {"value": 1.9e-17, "with_the_methods'_highest_and_lowest_ionisation_energies": [1.9e-17, 2.2e-17]}, "kT = 3 eV": {"value": 3e-16, "with_the_methods'_highest_and_lowest_ionisation_energies": [3e-16, 3.2e-16]}, "kT = 5 eV": {"value": 3.5e-15, "with_the_methods'_highest_and_lowest_ionisation_energies": [3.4e-15, 3.6e-15]}, "kT = 10 eV": {"value": 2.9e-14, "with_the_methods'_highest_and_lowest_ionisation_energies": [2.9e-14, 2.9e-14]}}, "on_G₀W₀'s_levels": {"G₀W₀_levels_[binding_eV,kinetic_eV,electrons,make-up]": [[12.8, 61.3, 2, "44% F 2p"], [13.5, 67.2, 1, "72% O 2p, 22% F 2p"], [14.2, 78.9, 1, "61% F 2p, 36% O 2p"], [14.3, 70.7, 1, "76% O 2p, 22% F 2p"], [14.7, 84.1, 2, "68% F 2p, 32% O 2p"], [14.9, 88.6, 2, "97% F 2p"], [15.4, 81.7, 4, "91% F 2p"], [15.7, 80.8, 1, "84% F 2p"], [16.3, 79.2, 2, "92% F 2p"], [16.9, 68.3, 2, "63% F 2p, 26% O 2p"], [17.1, 62.2, 1, "61% F 2p"], [17.7, 68.0, 3, "71% F 2p"], [18.1, 68.4, 1, "70% F 2p"], [22.4, 47.7, 2, "44% Te 5s, 29% F 2p"], [30.4, 74.7, 1, "77% O 2s"], [32.3, 80.9, 1, "81% O 2s"], [36.6, 103.6, 4, "90% F 2s"], [38.0, 95.3, 2, "82% F 2s"], [525.7, 793.9, 2, "100% O 1s", "DFT's"], [674.0, 1012.9, 6, "100% F 1s", "DFT's"]], "BEB_cross_section_Å²": {"15 eV": 0.175, "20 eV": 1.55, "30 eV": 4.24, "50 eV": 7.1, "70 eV": 8.23, "100 eV": 8.67, "200 eV": 7.75, "500 eV": 5.01, "1000 eV": 3.16}, "its_peak": {"eV": 104, "Å²": 8.67}, "BEB_rate_coefficient_for_Maxwellian_electrons_m³_per_s": {"kT = 2 eV": 3.7e-17, "kT = 3 eV": 5.4e-16, "kT = 5 eV": 5.5e-15, "kT = 10 eV": 4e-14}, "agreement": "Its first level, at 12.70 eV, is 1% above ωB97M-V's vertical ionisation energy. Its peak is 21% above that on Hartree–Fock's levels, and its rate at kT = 3 eV is 79% above theirs."}, "in_ωB97M-V": {"dipole_moment_D": 3.08, "mean_polarisability_Å³": 6.2}, "atoms_in_ωB97X-D3(BJ)_Å": "Te 0.000 0.000 0.000; O 0.832 1.711 -0.106; F 0.637 -0.673 1.604; F 1.693 -0.503 -0.748; F -1.227 1.030 1.055", "run_times": ["ωB97X-D3(BJ) relaxations of a neutral species, with its vibrations, and its single points in four functionals and with spin–orbit coupling, and its ions at that structure, its Hartree–Fock orbitals and its dipole in small fields, in PySCF (5 atoms): 688 s on 4 vCPUs (Intel Xeon).", "ωB97X-D3(BJ) single points of a neutral and its cation, with the neutral's Hartree–Fock orbitals and G0W0 levels, in PySCF (5 atoms): 85 s on 4 vCPUs (AMD EPYC)."]}